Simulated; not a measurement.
{"formula": "Rb3Y2NpSe6", "space_group": "C2/m", "property": "altermagnetism and spin splitting", "method": {"name": "r²SCAN+rVV10", "program": "dft", "known_error": "Its classing of a given order agreed with a second analysis for all 137 antiferromagnets in our tests, so it is as sure as the calculated order and structure."}, "notes": ["These values belong to the calculated collinear order, which may well not be the real one, and another order would have others.", "The values leave out spin–orbit coupling.", "The remaining notes are on the crystal's structure and ground state.", "A partly filled 5f shell has several states in r²SCAN, and a calculation can end in one that is up to 0.1 eV per atom above the lowest, with another gap and another ranking of the magnetic orders.", "The moments on neptunium are the spins alone, without the orbital moment, which opposes the spin and is usually as large or larger. The real moments on neptunium, and their order, may be quite different, or they may vanish.", "r²SCAN puts the filled 5f levels of neptunium too high and the empty ones too low, so the real gap may be much wider than r²SCAN's.", "With spin–orbit coupling a gap in r²SCAN+rVV10 is usually too narrow, so it needn't be nearer the real one than the gap without.", "r²SCAN+rVV10 can choose the wrong magnetic order, or give one to a crystal that really has none."], "caution": "The crystal's structure or ground state is in some doubt; see the notes after the results.", "structure": {"cell": {"a": 7.349, "b": 12.741, "c": 8.271, "beta": 107.29}, "sites": [["Rb", "2a", 0, 0, 0], ["Rb", "4g", 0, 0.3346, 0], ["Y", "4h", 0, 0.1671, 0.5], ["Np", "2d", 0, 0.5, 0.5], ["Se", "4i", 0.2266, 0, 0.6988], ["Se", "8j", 0.2361, 0.3298, 0.6992]], "relaxed_in": "r²SCAN+rVV10", "starting_structure": "a calculated one from the Alexandria database"}, "values": {"is_altermagnet": false, "largest_spin_moment_within_a_sphere_μB": 3.74}, "ground_state": {"method": "r²SCAN+rVV10", "program": "dft", "energy_above_hull_meV_per_atom": 2, "magnetic_order": "antiferromagnetic", "kind_of_order_is_decided_in_this_method": false}, "notes_on_the_results": {"notes": ["In the calculated order, spins are opposed in 2/3 of the Np–Np pairs at 7.35 Å and in all at 8.27 Å. The real crystal's pattern can be another.", "It isn't an altermagnet, since a translation takes one spin's atoms to the other's, which makes the two spins' bands the same at every k-point. None of the orders that were searched is one.", "The remaining notes are on the crystal's structure and ground state.", "The ground state's band edges weren't searched for again with spin–orbit coupling, so its gap with that may be too wide."]}}